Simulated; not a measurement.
{"formula": "ZrP2O7", "space_group": "Pnnm", "property": "point defect", "of": {"defect": "F on O's site", "site": ["O", "8h", 0.198, 0.933, 0.2691]}, "method": {"name": "DD-RSH-CAM supercell at one k-point, with the atoms held where r²SCAN left them after a search in PBEsol, and corrected for its size", "program": "VASP 6.6.1, with our DFT code for the band gap and the permittivities, and pydefect 0.10.1 for the correction", "known_error": "Seventeen donors' levels were 0.19 eV from measured ones on average, but the six deeper than 0.1 eV were 0.4 off and the worst 1.7."}, "notes": ["VASP then ran DD-RSH-CAM on three of the defect's structures and on the perfect cell, with the atoms held. Those are the states that were stable in r²SCAN or might become so, and the hybrid hasn't tested any other charge. The valence-band top is the perfect cell's highest level, moved by r²SCAN's step from its k-point to the true top, and the gap of 9.0 eV is DD-RSH-CAM's by our DFT code. DD-RSH-CAM's share of exact exchange falls from 100% at short range to 37% at long range, which is the inverse of the crystal's electronic permittivity, and is half way between at 0.4 Å. Where a band edge is made of d levels whose shell isn't full, DD-RSH-CAM's gap can be far too wide: by 1 to 3 eV in the monoxides from MnO to NiO (Liu et al., 2020, J. Phys.: Condens. Matter 32, 015502). In our tests it is 0.7 eV too wide in TiO₂, whose shell is empty, and in LiCoO₂, whose cobalt has no moment, it is 6.5 eV where HSE06 gives 4.2.", "Only the nearest neighbours are listed, so longer bonds may be left out.", "The remaining notes are on the crystal's structure and ground state.", "A real form can lie above another if it is made at high pressure or temperature. DFT can also misrank two forms, as r²SCAN puts rutile above anatase, and hcp Co above bcc.", "The gap in r²SCAN is typically 20 to 30% too narrow, by our tests."], "caution": "Some of these results are doubtful; see the notes after them.", "structure": {"cell": {"a": 6.797, "b": 8.482, "c": 5.442}, "sites": [["Zr", "2a", 0, 0, 0], ["P", "4g", 0.1889, 0.3932, 0], ["O", "2c", 0, 0.5, 0], ["O", "4g", 0.1189, 0.2242, 0], ["O", "8h", 0.198, 0.933, 0.2691]], "relaxed_in": "r²SCAN", "starting_structure": "a measured one from the Crystallography Open Database"}, "values": {"host_band_gap_eV": 9.02, "stable_charges": [1, -1], "transition_levels": [{"charges": "+1/-1", "above_valence_band_eV": 6.23, "below_conduction_band_eV": 2.79}]}, "ground_state": {"method": "r²SCAN", "program": "our DFT code", "energy_above_hull_meV_per_atom": 19, "magnetic_order": "none"}, "notes_on_the_results": {"notes": ["The perfect crystal gains by a distortion that a defect or a carrier set off in another calculation, so it is probably unstable at 0 K, and these numbers are for the undistorted form.", "Charges from +1 to −1 were calculated, in a supercell of 80 atoms whose images lie 10.9 Å apart. There, at one mean-value k-point, away from Γ, VASP relaxed 15 defect structures with PBEsol, and then, with r²SCAN, the best at each charge that the defect held. A relaxation stops, often at its first step in the second functional, once it is predicted to gain under 4 meV more in the first or 8 meV in the second, and that gain is counted. One that runs out of steps may have up to 50 meV left. The size correction (after Kumagai and Oba) uses a static permittivity of 7.8 to 8.3 by axis. Of three sites it is on the one that is lowest at a charge of +1, by 0.06 and 1.14 eV in PBEsol. Its other charges were started only there, and on another site its levels may differ.", "As the Fermi level rises through the gap, the defect's charge goes from +1 to −1. (+1/−1) lies 6.23 eV above the valence-band top and 2.79 eV below the conduction-band bottom. It takes more than one electron at once (negative U), and there the charge 0 lies 0.73 eV higher.", "Counting from the valence-band top, the study from r²SCAN's energies, in HSE06's gap of 6.1 eV, has (+1/−1) at 4.00 eV. That puts (+1/−1) 2.07 eV below HSE06's conduction-band bottom.", "At a charge of +1, it has 1 P at 1.59 Å, where O had 1 P at 1.51 Å and 1 Zr at 2.07 Å (of which 1 Zr is now 2.45 Å away). At a charge of −1, it has 1 Zr at 1.90 Å, where O had 1 P at 1.51 Å and 1 Zr at 2.07 Å (of which 1 P is now 3.20 Å away), and one P atom has moved 1.6 Å away from the defect's site.", "At a charge of +1, DD-RSH-CAM leaves a force of 1.3 eV/Å, net of any in the perfect cell, on an atom, so that state might gain up to some tenths of an eV by relaxing.", "The remaining notes are on the crystal's structure and ground state.", "Its volume ends 6% larger than in the measured structure from which it began, which is beyond the usual error.", "The crystal lies 19 meV per atom above another structure of this formula, one built by analogy with a form of HfP₂O₇, in space group P2_1/c."]}, "run_times": {"this_property": ["Our DFT code, r²SCAN DFPT permittivity and Born charges with their ground state (20 atoms, 36 k-points, further k-points of its own for the field's response): 10 s on 16 vCPUs (AMD EPYC).", "Our DFT code, RPA@r²SCAN dielectric matrix at one q-point with its ground state (20 atoms, 2 k-points, 1,309 empty bands, 150 eV screening cutoff): 23 s on 16 vCPUs (AMD EPYC).", "Our DFT code, DD-RSH-CAM single point (20 atoms, 24 k-points): 50 s on 16 vCPUs (AMD EPYC).", "Our DFT code, DD-RSH-CAM's screened stand-in single point with band energies (20 atoms, 24 k-points, bands at 3 k-points): 2.3 min on 16 vCPUs (Intel Xeon).", "Our DFT code, r²SCAN single point (20 atoms, 36 k-points): 9 s on 4 vCPUs (Intel Xeon).", "Our DFT code, HSE06 single point with band energies (20 atoms, 24 k-points, bands at 3 k-points): 65 s on 16 vCPUs (Intel Xeon).", "Our DFT code, r²SCAN single point with band energies (20 atoms, 90 k-points, bands at 4 k-points): 20 s on 4 vCPUs (Intel Xeon).", "Our DFT code, r²SCAN DFPT Γ-point phonons, permittivity and Born charges with their ground state (20 atoms, 36 k-points, further k-points of its own for the field's response): 35 s on 16 vCPUs (AMD EPYC).", "pydefect, finite-size charge corrections, 15 runs: 2 to 4 s each on 4 vCPUs (AMD EPYC), summing to 45 s.", "Its runs, timed or not, include those on the perfect crystal, and the semilocal search for the defect's structures."]}}